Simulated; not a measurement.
{"formula": "RbK2CrF6", "space_group": "P2_1/c", "property": "a calculation that gave no result", "of": {"calculation": "magnetocrystalline anisotropy", "settings": {"functional": "r2SCAN", "self-consistent": false}}, "method": {"name": "magnetocrystalline anisotropy, for the crystal as relaxed in r²SCAN+U (U = 1 eV on Cr)", "program": "dft"}, "notes": ["The remaining notes are on the crystal's structure and ground state.", "In our tests on five chlorides and bromides, the gap in r²SCAN with a U was up to 1.5 eV too narrow. We have tested no fluoride, whose gap may be several eV too narrow.", "r²SCAN+U can choose the wrong magnetic order, or give one to a crystal that really has none."], "caution": "The crystal's structure or ground state is in some doubt; see the notes after the results.", "structure": {"cell": {"a": 6.102, "b": 6.455, "c": 10.556, "beta": 124.59}, "sites": [["Rb", "2a", 0, 0, 0], ["K", "4e", 0.2257, 0.0537, 0.7436], ["Cr", "2d", 0.5, 0, 0.5], ["F", "4e", 0.2022, 0.1616, 0.4585], ["F", "4e", 0.2748, 0.7425, 0.9226], ["F", "4e", 0.4091, 0.0633, 0.2978]], "relaxed_in": "r²SCAN+U (U = 1 eV on Cr)", "starting_structure": "a calculated one from the Alexandria database"}, "ground_state": {"method": "r²SCAN+U", "program": "dft", "energy_above_hull_meV_per_atom": 26, "magnetic_order": "ferromagnetic", "kind_of_order_is_decided_in_this_method": false}, "notes_on_the_results": {"notes": ["The anisotropy is not settled, since second variation comes out unstable, and self-consistent runs alone aren't made for an order of so low a symmetry. The finest k-mesh has 36 points, with a smearing of 0.05 eV. An unstable response may be the method's fault, or the calculated collinear order may be no minimum.", "The remaining notes are on the crystal's structure and ground state.", "The magnetic order is undecided, since the lowest states are too close to rank with confidence."]}, "run_times": {"this_calculation": ["r²SCAN single point with force-theorem magnetic anisotropy, stopped by an error, 3 runs (20 atoms, 36 k-points, spin-polarised): 43 to 73 s each on 16 vCPUs (Intel Xeon), summing to 2.8 min.", "r²SCAN single point (20 atoms, 36 k-points, spin-polarised): 56 s on 4 vCPUs (Intel Xeon).", "pymatgen, Ewald sums of magnetic dipoles: 1 s on 4 vCPUs (Intel Xeon).", "Together these used 49 vCPU-minutes."]}}